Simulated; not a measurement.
{"formula": "HfTi2PdN", "space_group": "P4/mmm", "property": "plasma frequency and Fermi velocity", "method": {"name": "r²SCAN", "program": "The DFT code and BoltzTraP2 26.3.1", "known_error": "In our tests on 28 metals, its plasma frequencies missed the measured ones by 13% in the median and were mostly too high, most of all in the magnets Fe and FeSn, at 1.7 and 2.6 times the measured."}, "notes": ["BoltzTraP2 interpolated the bands from 270 irreducible k-points. The sums over the Fermi surface are at 300 K, without spin–orbit coupling. The plasma frequency is Drude's, unscreened. All electrons are taken to have one mean free path λ, which isn't calculated. Correlations that make electrons heavier are left out."], "values": {"plasma_frequency_eV": 3.28, "rms_fermi_velocity_1e5_m_per_s": 3.7, "resistivity_times_mean_free_path_1e-16_ohm_m2": 18.0, "lowest_plasma_frequency_eV": 3.2, "highest_plasma_frequency_eV": 3.32, "resistivity_times_mean_free_path_along_best_axis_1e-16_ohm_m2": 17.4, "resistivity_times_mean_free_path_along_worst_axis_1e-16_ohm_m2": 19.6}, "structure": {"cell": {"a": 4.102, "c": 4.369}, "sites": [["Hf", "1a", 0, 0, 0], ["Ti", "2e", 0, 0.5, 0.5], ["Pd", "1c", 0.5, 0.5, 0], ["N", "1b", 0, 0, 0.5]], "relaxed_in": "r²SCAN", "starting_structure": "a calculated one from the Alexandria database"}, "ground_state": {"method": "r²SCAN", "program": "dft", "energy_above_hull_meV_per_atom": 62, "magnetic_order": "none"}, "notes_on_the_results": {"notes": ["The plasma frequency is 3.32 eV in the ab plane and 3.20 along c, with a root mean square of 3.28. On their own k-mesh, these sums have 0.44 states per eV and atom at the Fermi level.", "The resistivity times λ is 17.4 × 10⁻¹⁶ Ω m² in the ab plane and 19.6 along c, with a harmonic mean of 18.0."]}, "run_times": {"this_property": ["r²SCAN single point with band energies, 3 runs (5 atoms, 588 k-points): from 9 s (bands at 105 k-points) to 14 s (bands at 320 k-points) on 4 vCPUs (AMD EPYC), summing to 36 s.", "BoltzTraP2, band interpolation and Boltzmann transport, 2 runs (5 atoms, 5 bands): 5 s (105 irreducible k-points) and 5 s (270 irreducible k-points) on 4 vCPUs (AMD EPYC).", "Together these used 3.1 vCPU-minutes."]}}